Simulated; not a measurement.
{"fragment": "SiH3Br", "formula": "SiH3Br", "face": "tetragonal WSi₂(112)", "about": "Part of a network of reactions for the thermal atomic layer deposition of WSi2 on itself. The slab was cut from the crystal at rev-vdW-DF2's lattice (a = 3.226, c = 7.858 Å), and is 8.4 Å thick, with its lowest 57% of atoms held and Si outermost. In rev-vdW-DF2 it had the lowest surface energy of 19 endings of 9 low-index faces that aren't polar, each in its smallest cell, at chemical potentials midway between those of the film's equilibria with its two neighbouring solids. In rev-vdW-DF2's tests of this slab with Cl, CO and an adatom, a finer k-mesh than the energies' moved an energy of adsorption by up to 0.005 eV (0.3%), a wider cell (where the site was the same) by 0.04 eV (2.4%), and more held layers by 0.09 eV (5.5%), where the percentages are of those energies' mean size. Its outer atoms shift off their symmetric places, in patterns that lie within 0.02 eV a cell of one another. The film is taken to be this form of the crystal, though it may grow in another, or be amorphous.", "method": "Plane-wave PAW DFT. rev-vdW-DF2 made the structures and vibrations, from starts that learned potentials proposed, and r²SCAN+rVV10, optB88-vdW and RPBE are single points on those structures. optB88-vdW is close kin to rev-vdW-DF2, so their agreement shows little, and RPBE has no dispersion, so it binds large fragments too weakly. A star marks what is adsorbed. Each fragment is alone in its cell on a clean face, where a film that grows is crowded and rough. Energies are electronic, with no zero-point energy unless they say so. The slab is W24Si60, with its lowest 48 atoms held, in a cell of 1.24 nm² by 25 Å, with a dipole correction. Its k-mesh is 2×2 shifted for structures and 3×3 for energies, which are extrapolated from a Gaussian smearing of 0.2 eV. Each energy had a search for lower electronic states. rev-vdW-DF2's also tested for a magnet, and the other methods have spin only where it found one. Free molecules and solids were relaxed in rev-vdW-DF2 too, in cells and meshes of their own, and each method has one cutoff for them and the slab. Atoms count as bonded within 1.22 times the sum of their covalent radii plus 0.1 Å, and hollows of different stacking aren't told apart. Wavenumbers are with the slab held still, so by the reduced mass the stretch of a bond to one of its atoms is too low, by up to about half where that atom is much the lighter.", "search": "The learned potential PET-MAD relaxed 40 starts, which were made by bringing the free molecule down onto the face, so a form that lies behind a barrier isn't among them. It then tried 16 changes to the lowest. Another learned potential relaxed 96 more starts. DFT relaxed 5 of the proposed structures.", "known_errors": ["Against 9 binding energies of H, O and small molecules on Ru, Rh and Ir, derived from measurements, the mean absolute error was 0.33 eV (29% of the mean size) in rev-vdW-DF2, 0.49 (43%) in r²SCAN+rVV10, 0.33 (29%) in optB88-vdW and 0.29 (25%) in RPBE. In rev-vdW-DF2, all of them were too strong. RPBE's error is mostly that of NH₃ and two alkanes, which it binds too weakly or not at all. In rev-vdW-DF2, 7 differences between them of over 0.2 eV (0.61 on average) were 25% off, and 100% had the right sign. So rev-vdW-DF2 missed our pass mark (0.2 eV and 25%, with differences under 50% off and 85% right in sign). Trends between faces are barely tested. No measured case had a halogen, a precursor or a large ligand, or was on Mo or a compound.", "A random 75 early fragments were searched again, about three times as hard and from another seed. In rev-vdW-DF2 that found a state over 0.1 eV lower (3% of a mean formation energy) in 6 of them, by at most 0.8 eV. The larger ones among them had had about 50 to 65 starts on PET-MAD, where later ones have 112."], "adsorption_energy_eV": {"reaction": "SiH3Br(g) → SiH3Br*", "rev-vdW-DF2": -0.4, "r²SCAN+rVV10": -0.42, "optB88-vdW": -0.45, "RPBE": 0.15, "range": "0.60 eV, 169% of their mean size (0.05 eV without RPBE)", "signs": "differ, but only by RPBE's"}, "formation_energy_eV": {"reaction": "SiH4(g) + HBr(g) → SiH3Br* + H2(g)", "rev-vdW-DF2": -1.13, "r²SCAN+rVV10": -1.19, "optB88-vdW": -1.21, "RPBE": -0.53, "range": "0.68 eV, 67% of their mean size (0.08 eV without RPBE)", "signs": "agree"}, "desorption": {"about": "Whole, by detailed balance with an ideal gas, assuming that every collision sticks with no barrier, on 15 sites a nm². It may react sooner. The adsorbate's atoms vibrate harmonically on a rigid slab, with imaginary modes and those under 50 cm⁻¹ raised to that, which understates the entropy of what is loosely bound.", "°C": [200, 300, 400], "rev-vdW-DF2_zero_point_change_on_adsorbing_eV": 0.02, "free_energy_of_adsorption_at_10_Pa_eV": {"rev-vdW-DF2": [0.72, 0.94, 1.16], "r²SCAN+rVV10": [0.7, 0.92, 1.14], "optB88-vdW": [0.67, 0.89, 1.11]}, "log10_rate_constant_per_s": {"rev-vdW-DF2": [11.6, 12.1, 12.5], "r²SCAN+rVV10": [11.4, 12.0, 12.3], "optB88-vdW": [11.0, 11.7, 12.1], "range": [0.6, 0.4, 0.4]}, "unbound_at_this_structure_or_too_weakly_bound_for_a_rate_in": ["RPBE"]}, "in_rev-vdW-DF2": {"bonded": "no bond to the slab", "bonds_to_the_slab_Å": "none, and the nearest contact is 3.12 Å", "own_bonds_Å": {"Si1–H2": 1.49, "Si1–H3": 1.49, "Si1–H4": 1.49, "Si1–Br5": 2.26}, "bader_charge_e": 0.02, "bader_charges_e": {"Si1": 2.59, "H2": -0.64, "H3": -0.64, "H4": -0.65, "Br5": -0.65}, "work_function_eV": {"clean": 4.63, "with_it": 4.33}, "largest_move_of_a_slab_atom_Å": 0.09, "wavenumbers_cm-1": "15 26 39 39 72 154 383 589 594 865 892 910 2162 2191 2197", "poses_and_their_eV_above_it_on_the_structures_mesh": [["no bond to the slab", 0.0], ["no bond to the slab", 0.02]], "structure_Å": "Si1 0.00 0.00 3.06; H2 -0.33 0.48 4.42; H3 1.45 0.12 2.77; H4 -0.83 0.67 2.02; Br5 -0.53 -2.20 3.03"}, "run_times": ["a search for a fragment's poses with the learned potential PET-MAD (89 atoms): 188 s on 16 vCPUs (AMD EPYC).", "relaxations with a learned potential, and not DFT (89 atoms): 12 s on one shared H100.", "rev-vdW-DF2 relaxation of a slab, 6 runs (84 to 89 atoms): 26 to 164 s each on 16 vCPUs (AMD EPYC, Intel Xeon).", "rev-vdW-DF2 single point on a slab, with a search for lower electronic states, 3 runs (84 to 89 atoms): 16 to 240 s each on 16 vCPUs (AMD EPYC).", "r²SCAN+rVV10 single point on a slab, with a search for lower electronic states, 2 runs (84 to 89 atoms): 82 to 126 s each on 16 vCPUs (AMD EPYC).", "optB88-vdW single point on a slab, with a search for lower electronic states, 2 runs (84 to 89 atoms): 29 to 32 s each on 16 vCPUs (AMD EPYC).", "RPBE single point on a slab, with a search for lower electronic states, 2 runs (84 to 89 atoms): 19 to 23 s each on 16 vCPUs (AMD EPYC).", "rev-vdW-DF2 force constants of an adsorbate by finite differences in the DFT code (89 atoms): 317 s on 16 vCPUs (AMD EPYC)."]}